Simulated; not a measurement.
{"formula": "Ga4Bi3As", "space_group": "R3m", "property": "optical response and colour of a metal", "method": {"name": "r²SCAN+rVV10", "program": "dft", "known_error": "In our tests on 21 metals, its reflectance near 633 nm missed the measured one by 4 percentage points in the median, but by 19 to 28 in copper, TiN and AuAl₂, and in an earlier test by 38 in VN."}, "notes": ["The spectrum is that of independent particles, without local fields or spin–orbit coupling. The free electrons' damping isn't calculated, but taken as 0.1 eV. The transitions between bands are smeared by 0.1 eV, and their lifetimes, which would smooth peaks and dips, are left out.", "A reflectance is a flat surface's at normal incidence, and the colour is that of its mirror reflection in daylight. They and ε are means over polarisations. The film is free-standing and has that mean ε, and the sunlight is AM1.5G. The sphere is far smaller than the wavelength, and a value for a range is a mean over photon energy. The dip is the lowest clear local minimum from 390 to 750 nm, and its place is only rough."], "caution": "Some of these results are doubtful; see the notes after them.", "structure": {"cell": {"a": 4.352, "c": 42.706}, "sites": [["Ga", "3a", 0, 0, 0], ["Ga", "3a", 0, 0, 0.2465], ["Ga", "3a", 0, 0, 0.4932], ["Ga", "3a", 0, 0, 0.7399], ["Bi", "3a", 0, 0, 0.1827], ["Bi", "3a", 0, 0, 0.4296], ["Bi", "3a", 0, 0, 0.9358], ["As", "3a", 0, 0, 0.6825]], "relaxed_in": "r²SCAN+rVV10", "starting_structure": "a calculated one from the Alexandria database"}, "values": {"unscreened_plasma_energy_of_free_electrons_eV": null, "polarisation_of_plasmon_and_onset": "none, as they are those of the mean ε", "lowest_plasmon_eV": null, "interband_onset_eV": null, "reflectance_percent": {"450 nm": 39, "550 nm": 41, "633 nm": 42, "650 nm": 43}, "permittivity_at_633_nm": {"ε1": 9.5, "ε2": 14}, "dip_in_reflectance": {"wavelength_nm": 460, "reflectance_percent": 39}, "interband_ε2": {"0.5 eV": 7.9, "0.75 eV": 5.5, "1 eV": 8.7, "1.25 eV": 17, "1.5 eV": 20, "2 eV": 14, "3 eV": 13, "5 eV": 8.6}, "colour_CIELAB": {"L*": 70, "a*": 1, "b*": 2, "C*": 2}, "sunlight_absorbed_by_an_opaque_piece_percent": 56, "daylight_through_a_10_nm_film_percent": 31, "width_of_hyperbolic_range_eV": 0.0, "absorption_of_a_small_sphere_in_water_um2_per_um3": {"400 to 700 nm": 10, "700 to 1350 nm": 3.5}, "mean_interband_ε2_from_800_to_2500_nm": 12}, "ground_state": {"method": "r²SCAN+rVV10", "program": "dft", "energy_above_hull_meV_per_atom": 57, "magnetic_order": "none"}, "notes_on_the_results": {"notes": ["In this method it is a semimetal, whose few free carriers depend on how the Fermi level is smeared. Their plasma energy comes out about 1.0 eV (1.1 across c and 0.5 along c), which is too rough to count as a value, and the plasmon gets none either.", "Up to 8 eV, the mean ε₂ of the transitions between bands has local peaks of 21 at 1.4 eV and 24 at 3.8 eV. It is already over 1 at 0.3 eV, the lowest energy that is looked at, so no onset is given.", "At 633 nm, depending on the polarisation, it reflects 41% across c and 44% along c, a contrast of 3 points.", "The absorption of a small sphere of it in water has no strong, clear peak between 0.5 and 5 eV, but rises to 62 μm² per μm³ by 5 eV. The sphere's plasmon needs ε₁ near −3.5 and a small ε₂.", "The remaining notes are on the crystal's structure and ground state.", "The ground state's bands, in r²SCAN+rVV10, touch or overlap only slightly, and that functional can close a real gap."]}, "run_times": {"this_property": ["r²SCAN+rVV10 single point with independent-particle optics (8 atoms, 256 k-points, 64 empty bands, k·p interpolation between the k-points): 17 min on 4 vCPUs (AMD EPYC)."]}}